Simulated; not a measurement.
{"formula": "TiRhIr2Al4", "space_group": "R-3m", "property": "magnetic ground state among collinear orders", "method": {"name": "r²SCAN", "program": "dft", "known_error": "On metals with no moment on V to Ni or in an f shell in our tests, it told rightly whether a magnet has a net moment or is an antiferromagnet in 4 of 7, gave moments to 7 of 18 that have no magnetic order, and made weak magnets' moments several times too large. Its competing phases and elements may have used any of our builds. Put on one zero, their energies agreed within 0.13 meV per atom in nine of ten, but about one magnetic run in fifty ended in another state."}, "notes": ["The moments are spins alone, and a site's is that within a sphere whose radius is about 0.4 of its atom's shortest bond.", "The values with spin–orbit coupling rest on a further run, with no atom moved and the spins started along c. All the others leave it out.", "r²SCAN can give a metal moments that are too large, or that the real one lacks, and can choose the wrong order."], "caution": "Some of these results are doubtful; see the notes after them.", "values": {"magnetic_order": "antiferromagnetic", "kind_of_order_is_decided_in_this_method": false, "net_moment_μB_per_formula_unit": 0.0, "site_moments_μB": {"Ti": [1.06, -1.06], "Rh": [0.08, -0.08]}, "with_spin_orbit": {"sizes_of_spin_moments_μB": {"Ti": 1.04}}, "without_it_on_the_same_k_points": {"sizes_of_spin_moments_μB": {"Ti": 1.06}}, "list_of_orders": [{"order": "parallel spins", "energy_meV_per_magnetic_atom": 0}, {"order": "the ground state's order (spins opposed in 2/3 of the Ti–Ti pairs at 4.29 Å and 2/3 at 7.42 Å)", "energy_meV_per_magnetic_atom": 1.7}, {"order": "spins opposed in none of the Ti–Ti pairs at 4.29 Å and half at 7.42 Å", "energy_meV_per_magnetic_atom": 9.5}, {"order": "spins opposed in 1/3 of the Ti–Ti pairs at 4.29 Å and 3/4 at 7.42 Å", "energy_meV_per_magnetic_atom": 19.4}]}, "structure": {"cell": {"a": 4.274, "c": 21.148}, "sites": [["Ti", "3a", 0, 0, 0], ["Rh", "3b", 0, 0, 0.5], ["Ir", "6c", 0, 0, 0.2522], ["Al", "6c", 0, 0, 0.1294], ["Al", "6c", 0, 0, 0.3797]], "relaxed_in": "r²SCAN", "starting_structure": "a calculated one from the Alexandria database"}, "ground_state": {"method": "r²SCAN", "program": "dft", "energy_above_hull_meV_per_atom": 94}, "notes_on_the_results": {"notes": ["By their coarse meshes of k-points, the list's energies can be several meV off.", "The magnetic order is undecided, since the lowest states are too close to rank with confidence. One of them has a net moment of 1.8 μB per formula unit, and the values are for another. Spins are opposed in 2/3 of the Ti–Ti pairs at 4.27 Å. The spins form alternating (012) layers, 3.5 Å apart.", "This is the lowest state found from seven collinear starts. The list's distances and energies, per Ti, are from rougher runs with fewer k-points, on the structure to which parallel spins first relaxed. With the two compared states relaxed and with the full k-points, this state lies 1.0 meV per Ti below parallel spins. The list leaves out further states, from +26 up.", "Parallel spins gain 9.1 meV per Ti by a distortion that changes the crystal's symmetry, to which an opposed order led, and the comparison allows for that.", "In its magnetic order, a distortion strains the crystal by up to 1.2% and shifts atoms by up to 0.02 Å, which is averaged out in the structure that is given."]}}